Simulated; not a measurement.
{"formula": "MgNi2Bi4", "space_group": "Cmcm", "property": "vacancy", "of": {"defect": "Mg vacancy", "charge": 0}, "method": {"name": "r²SCAN+rVV10 supercell, relaxed in a fixed cell", "program": "dft", "known_error": "In 25 pure metals the vacancy's energy was 0.3 eV from the measured one on average and up to 1.1 eV off; no alloy or metallic compound was checked, and of magnetic compounds only two oxides, whose O vacancies were 0.3 and 0.9 eV too high."}, "notes": ["It is in a supercell of 70 atoms that repeats every 12.0 Å.", "In the compound the chemical potential of Mg is at most its element's, and wherever it is lower, the vacancy costs less by as much.", "The values leave out spin–orbit coupling."], "caution": "Some of these results are doubtful; see the notes after them.", "values": {"formation_energy_with_its_atom_put_in_its_element_eV": 1.22, "the_same_with_no_atom_moved_eV": 1.41, "element_as": "hcp Mg (space group P6_3/mmc)", "change_of_net_moment_muB": 0.0}, "structure": {"cell": {"a": 3.997, "b": 13.25, "c": 12.659}, "sites": [["Mg", "4c", 0, 0.2032, 0.25], ["Ni", "4c", 0, 0.0106, 0.25], ["Ni", "4c", 0, 0.3957, 0.25], ["Bi", "8f", 0, 0.1581, 0.6191], ["Bi", "8f", 0, 0.4358, 0.6173]], "relaxed_in": "r²SCAN+rVV10", "starting_structure": "a calculated one from the Open Quantum Materials Database"}, "ground_state": {"method": "r²SCAN+rVV10", "program": "dft", "energy_above_hull_meV_per_atom": 0, "magnetic_order": "none"}, "notes_on_the_results": {"notes": ["The energy with no atom moved is rough, since it adds the gain by relaxing as found on the relaxation's coarser k-points.", "Relaxing moves the nearest atoms: 2 Ni by 0.04 Å outwards on average.", "The final run's finer k-points raised the vacancy's energy by 0.09 eV, which is included. A learned potential (PET-OMat) gave DFT its first guess, and found no other low minimum by pushing the atoms around this vacancy."]}, "run_times": {"this_property": ["The learned potential PET-OMat, relaxations of a supercell with a vacancy (69 atoms, 1 defect position): 44 s on 16 vCPUs (AMD EPYC).", "r²SCAN+rVV10 relaxation in a fixed cell, 2 runs (16 k-points, 4 steps): 76 s (69 atoms) and 78 s (70 atoms) on 16 vCPUs (AMD EPYC).", "r²SCAN+rVV10 single point, 5 runs: from 17 s (14 atoms, 450 k-points) to 3.5 min (69 atoms, 90 k-points) on 16 vCPUs (AMD EPYC), summing to 8.1 min.", "r²SCAN+rVV10 single point (14 atoms, 80 k-points): 21 s on 4 vCPUs (AMD EPYC).", "Together these used 3.1 vCPU-hours.", "Its runs, timed or not, include those on the perfect crystal, but not any shared ones behind its element's energy."]}}